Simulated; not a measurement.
{"material": "amorphous Hf₀.₇Sm₀.₃O₁.₈₅ on GaN", "family": "amorphous insulators on GaN and silicon carbide", "design": {"channel": "GaN", "host": "Hf", "guest": "Sm", "share": 0.3, "nitrogen": 0}, "what": "one periodic stack of amorphous Hf₀.₇Sm₀.₃O₁.₈₅ and GaN(0001), with two interfaces", "formula": "Ga120Hf24Sm10H18N120O72", "method": "Quenched from the melt with the learned potential PET-MAD, and partly relaxed in r²SCAN (our DFT code) with the channel's inner planes held. The barriers use this stack's line-up, HSE06 edges for the channel, and dielectric-dependent PBE0 edges for the vibrating glass. The channel is two mirrored halves, whose backs are capped with hydrogen and face each other across a gap.", "check_against_measurements": {"summary": "Barriers for holes were compared with 18 photoemission values from three groups, mostly of simple oxides on GaN. A change of insulator within one group's values was 0.63 eV off, against 1.03 eV for predicting no change, but among the metal oxides alone it was hardly better than predicting no change. Barriers for electrons failed the same check (1.6 eV off, no better than no change), and oxynitrides, the interface's own dipole and the other properties are unchecked.", "properties": {"barrier for holes": {"bar": "missed, with an error in a change of 0.63 eV, where 0.5 was allowed and predicting no change gives 1.03", "least_change_taken_as_resolved": "0.65 eV"}}, "failed": {"barrier for electrons": "an error in a change of 1.63 eV, against a bar of 0.50 and 1.60 for predicting no change"}}, "known_limit": "Against 12 measured cases on GaN and SiC, ten of this method's conduction edges were within about 0.8 eV, as often high as low. MgO's was about 3 eV too low, and that of an oxide of Al and Ti 1.5 eV too high. So a change in the barrier for electrons between insulators was no better than predicting none. Where our DFT code holds a lanthanide's 4f shell in the core, it uses pslibrary's PAW files with an added f projector. That projector was set by agreement with VASP, so a repeat in VASP isn't wholly independent.", "caveats": ["The learned potential treated Sm as Y. DFT has Sm with its 4f shell in the core, so the edges leave out any 4f levels.", "By our own rule, a cell is partly crystallised if its cations' strongest Bragg peak is over half a perfect crystal's. Glassy ones have 0.15 to 0.4 of it, and some lie between.", "The hybrid's gaps of these glasses can miss those of real films by about 2 eV either way. Silica's is 9.9 eV against a measured 8.9 (Afanas'ev and Stesmans, 2000), and MgO's barriers on GaN are 2.3 eV for holes and 0.1 for electrons, against a measured 1.2 and 2.8 (Supardan and colleagues, 2019)."], "against_photoemission": "This very pair wasn't compared. In the check's HfO₂ on GaN, the barrier for holes is 0.31 eV above the median of 2 series of measurements (whose values span 1.3 eV). This design may miss by another amount.", "quench_ps": 13.8, "partly_crystallised": false, "strongest_bragg_peak_of_the_cations": 0.335, "barriers_ev": {"electrons": 1.513, "holes": 1.369}, "r2scan_gap_at_one_k_point_ev": 2.333, "largest_force_left_ev_angstrom": 0.976, "structure_from_learned_potential": {"lattice_angstrom": [[9.567, 5.524, 0.0], [-9.567, 5.524, 0.0], [0.0, 0.0, 44.792]], "sites_fractional": [["Ga", 0.0008, 0.4988, 0.6233], ["Ga", 0.1622, 0.8291, 0.6262], ["Ga", 0.9978, 0.9981, 0.6261], ["Ga", 0.1676, 0.3301, 0.6256], ["Ga", 0.3314, 0.669, 0.6262], ["Ga", 0.3364, 0.1678, 0.6261], ["Ga", 0.4976, 0.5005, 0.6268], ["Ga", 0.6635, 0.832, 0.6273], ["Ga", 0.4968, 0.9976, 0.6263], ["Ga", 0.6669, 0.3384, 0.6268], ["Ga", 0.833, 0.665, 0.6257], ["Ga", 0.833, 0.1685, 0.6267], ["N", 0.1662, 0.6666, 0.6108], ["N", 0.3295, 0.9969, 0.6121], ["N", 0.1659, 0.1627, 0.612], ["N", 0.3319, 0.5011, 0.6125], ["N", 0.5002, 0.8337, 0.6118], ["N", 0.4999, 0.3362, 0.6116], ["N", 0.6664, 0.6672, 0.6125], ["N", 0.8315, 0.9999, 0.6127], ["N", 0.6651, 0.1679, 0.6134], ["N", 0.8337, 0.4994, 0.6111], ["N", 0.9981, 0.8328, 0.6122], ["N", 0.0001, 0.3306, 0.6114], ["Ga", 0.1672, 0.6671, 0.5678], ["Ga", 0.3326, 0.9995, 0.5686], ["Ga", 0.1668, 0.166, 0.5684], ["Ga", 0.3334, 0.5003, 0.5687], ["Ga", 0.5003, 0.8335, 0.5685], ["Ga", 0.5003, 0.3341, 0.5684], ["Ga", 0.6666, 0.6669, 0.5688], ["Ga", 0.8328, 0.9998, 0.5688], ["Ga", 0.6662, 0.1669, 0.569], ["Ga", 0.833, 0.4997, 0.5679], ["Ga", 0.0, 0.8334, 0.5684], ["Ga", 0.9998, 0.3322, 0.5681], ["N", 0.0, 0.5, 0.5541], ["N", 0.1667, 0.8333, 0.5541], ["N", 0.0, 0.0, 0.5541], ["N", 0.1667, 0.3333, 0.5541], ["N", 0.3333, 0.6667, 0.5541], ["N", 0.3333, 0.1667, 0.5541], ["N", 0.5, 0.5, 0.5541], ["N", 0.6667, 0.8333, 0.5541], ["N", 0.5, 0.0, 0.5541], ["N", 0.6667, 0.3333, 0.5541], ["N", 0.8333, 0.6667, 0.5541], ["N", 0.8333, 0.1667, 0.5541], ["Ga", 0.0, 0.5, 0.5104], ["Ga", 0.1667, 0.8333, 0.5104], ["Ga", 0.0, 0.0, 0.5104], ["Ga", 0.1667, 0.3333, 0.5104], ["Ga", 0.3333, 0.6667, 0.5104], ["Ga", 0.3333, 0.1667, 0.5104], ["Ga", 0.5, 0.5, 0.5104], ["Ga", 0.6667, 0.8333, 0.5104], ["Ga", 0.5, 0.0, 0.5104], ["Ga", 0.6667, 0.3333, 0.5104], ["Ga", 0.8333, 0.6667, 0.5104], ["Ga", 0.8333, 0.1667, 0.5104], ["N", 0.1667, 0.6667, 0.4961], ["N", 0.3333, 1.0, 0.4961], ["N", 0.1667, 0.1667, 0.4961], ["N", 0.3333, 0.5, 0.4961], ["N", 0.5, 0.8333, 0.4961], ["N", 0.5, 0.3333, 0.4961], ["N", 0.6667, 0.6667, 0.4961], ["N", 0.8333, 1.0, 0.4961], ["N", 0.6667, 0.1667, 0.4961], ["N", 0.8333, 0.5, 0.4961], ["N", 0.0, 0.8333, 0.4961], ["N", 1.0, 0.3333, 0.4961], ["Ga", 0.1667, 0.6667, 0.4524], ["Ga", 0.3333, 1.0, 0.4524], ["Ga", 0.1667, 0.1667, 0.4524], ["Ga", 0.3333, 0.5, 0.4524], ["Ga", 0.5, 0.8333, 0.4524], ["Ga", 0.5, 0.3333, 0.4524], ["Ga", 0.6667, 0.6667, 0.4524], ["Ga", 0.8333, 1.0, 0.4524], ["Ga", 0.6667, 0.1667, 0.4524], ["Ga", 0.8333, 0.5, 0.4524], ["Ga", 0.0, 0.8333, 0.4524], ["Ga", 1.0, 0.3333, 0.4524], ["N", 0.0, 0.5, 0.4382], ["N", 0.1667, 0.8333, 0.4382], ["N", 0.0, 0.0, 0.4382], ["N", 0.1667, 0.3333, 0.4382], ["N", 0.3333, 0.6667, 0.4382], ["N", 0.3333, 0.1667, 0.4382], ["N", 0.5, 0.5, 0.4382], ["N", 0.6667, 0.8333, 0.4382], ["N", 0.5, 0.0, 0.4382], ["N", 0.6667, 0.3333, 0.4382], ["N", 0.8333, 0.6667, 0.4382], ["N", 0.8333, 0.1667, 0.4382], ["Ga", 0.0, 0.5, 0.3945], ["Ga", 0.1667, 0.8333, 0.3945], ["Ga", 0.0, 0.0, 0.3945], ["Ga", 0.1667, 0.3333, 0.3945], ["Ga", 0.3333, 0.6667, 0.3945], ["Ga", 0.3333, 0.1667, 0.3945], ["Ga", 0.5, 0.5, 0.3945], ["Ga", 0.6667, 0.8333, 0.3945], ["Ga", 0.5, 0.0, 0.3945], ["Ga", 0.6667, 0.3333, 0.3945], ["Ga", 0.8333, 0.6667, 0.3945], ["Ga", 0.8333, 0.1667, 0.3945], ["N", 0.1667, 0.6667, 0.3802], ["N", 0.3333, 1.0, 0.3802], ["N", 0.1667, 0.1667, 0.3802], ["N", 0.3333, 0.5, 0.3802], ["N", 0.5, 0.8333, 0.3802], ["N", 0.5, 0.3333, 0.3802], ["N", 0.6667, 0.6667, 0.3802], ["N", 0.8333, 1.0, 0.3802], ["N", 0.6667, 0.1667, 0.3802], ["N", 0.8333, 0.5, 0.3802], ["N", 0.0, 0.8333, 0.3802], ["N", 1.0, 0.3333, 0.3802], ["H", 0.3333, 1.0, 0.3574], ["H", 0.1667, 0.1667, 0.3574], ["H", 0.3333, 0.5, 0.3574], ["H", 0.5, 0.8333, 0.3574], ["H", 0.6667, 0.6667, 0.3574], ["H", 0.6667, 0.1667, 0.3574], ["H", 0.8333, 0.5, 0.3574], ["H", 0.0, 0.8333, 0.3574], ["H", 1.0, 0.3333, 0.3574], ["Ga", 0.9998, 0.5006, 0.9985], ["Ga", 0.1651, 0.8314, 0.9991], ["Ga", 0.0003, 0.0011, 0.9981], ["Ga", 0.163, 0.3331, 0.9992], ["Ga", 0.3275, 0.6606, 0.0002], ["Ga", 0.3324, 0.1626, 0.0013], ["Ga", 0.4992, 0.4984, 0.0008], ["Ga", 0.6629, 0.835, 0.0011], ["Ga", 0.4982, 0.999, 0.0012], ["Ga", 0.6595, 0.3284, 0.9994], ["Ga", 0.8332, 0.6673, 0.0019], ["Ga", 0.8296, 0.1685, 0.9974], ["N", 0.1632, 0.6645, 0.0142], ["N", 0.33, 0.9957, 0.0149], ["N", 0.1654, 0.1672, 0.0134], ["N", 0.3318, 0.497, 0.0142], ["N", 0.494, 0.8295, 0.0145], ["N", 0.498, 0.3326, 0.015], ["N", 0.6646, 0.6671, 0.0145], ["N", 0.8329, 0.0025, 0.0125], ["N", 0.6645, 0.1654, 0.0146], ["N", 0.8304, 0.497, 0.0131], ["N", 0.9997, 0.835, 0.0146], ["N", 0.9976, 0.333, 0.0135], ["Ga", 0.1658, 0.6663, 0.0577], ["Ga", 0.3327, 0.9989, 0.0581], ["Ga", 0.1663, 0.1668, 0.0574], ["Ga", 0.3329, 0.4994, 0.0579], ["Ga", 0.4988, 0.8326, 0.0581], ["Ga", 0.5003, 0.3334, 0.0582], ["Ga", 0.6663, 0.6667, 0.0582], ["Ga", 0.8342, 0.0012, 0.057], ["Ga", 0.667, 0.1666, 0.0578], ["Ga", 0.8332, 0.499, 0.0574], ["Ga", 0.0007, 0.8343, 0.0578], ["Ga", 0.9995, 0.3331, 0.0573], ["N", 0.0, 0.5, 0.0723], ["N", 0.1667, 0.8333, 0.0723], ["N", 0.0, 0.0, 0.0723], ["N", 0.1667, 0.3333, 0.0723], ["N", 0.3333, 0.6667, 0.0723], ["N", 0.3333, 0.1667, 0.0723], ["N", 0.5, 0.5, 0.0723], ["N", 0.6667, 0.8333, 0.0723], ["N", 0.5, 0.0, 0.0723], ["N", 0.6667, 0.3333, 0.0723], ["N", 0.8333, 0.6667, 0.0723], ["N", 0.8333, 0.1667, 0.0723], ["Ga", 0.0, 0.5, 0.116], ["Ga", 0.1667, 0.8333, 0.116], ["Ga", 0.0, 0.0, 0.116], ["Ga", 0.1667, 0.3333, 0.116], ["Ga", 0.3333, 0.6667, 0.116], ["Ga", 0.3333, 0.1667, 0.116], ["Ga", 0.5, 0.5, 0.116], ["Ga", 0.6667, 0.8333, 0.116], ["Ga", 0.5, 0.0, 0.116], ["Ga", 0.6667, 0.3333, 0.116], ["Ga", 0.8333, 0.6667, 0.116], ["Ga", 0.8333, 0.1667, 0.116], ["N", 0.1667, 0.6667, 0.1303], ["N", 0.3333, 1.0, 0.1303], ["N", 0.1667, 0.1667, 0.1303], ["N", 0.3333, 0.5, 0.1303], ["N", 0.5, 0.8333, 0.1303], ["N", 0.5, 0.3333, 0.1303], ["N", 0.6667, 0.6667, 0.1303], ["N", 0.8333, 1.0, 0.1303], ["N", 0.6667, 0.1667, 0.1303], ["N", 0.8333, 0.5, 0.1303], ["N", 0.0, 0.8333, 0.1303], ["N", 1.0, 0.3333, 0.1303], ["Ga", 0.1667, 0.6667, 0.1739], ["Ga", 0.3333, 1.0, 0.1739], ["Ga", 0.1667, 0.1667, 0.1739], ["Ga", 0.3333, 0.5, 0.1739], ["Ga", 0.5, 0.8333, 0.1739], ["Ga", 0.5, 0.3333, 0.1739], ["Ga", 0.6667, 0.6667, 0.1739], ["Ga", 0.8333, 1.0, 0.1739], ["Ga", 0.6667, 0.1667, 0.1739], ["Ga", 0.8333, 0.5, 0.1739], ["Ga", 0.0, 0.8333, 0.1739], ["Ga", 1.0, 0.3333, 0.1739], ["N", 0.0, 0.5, 0.1882], ["N", 0.1667, 0.8333, 0.1882], ["N", 0.0, 0.0, 0.1882], ["N", 0.1667, 0.3333, 0.1882], ["N", 0.3333, 0.6667, 0.1882], ["N", 0.3333, 0.1667, 0.1882], ["N", 0.5, 0.5, 0.1882], ["N", 0.6667, 0.8333, 0.1882], ["N", 0.5, 0.0, 0.1882], ["N", 0.6667, 0.3333, 0.1882], ["N", 0.8333, 0.6667, 0.1882], ["N", 0.8333, 0.1667, 0.1882], ["Ga", 0.0, 0.5, 0.2319], ["Ga", 0.1667, 0.8333, 0.2319], ["Ga", 0.0, 0.0, 0.2319], ["Ga", 0.1667, 0.3333, 0.2319], ["Ga", 0.3333, 0.6667, 0.2319], ["Ga", 0.3333, 0.1667, 0.2319], ["Ga", 0.5, 0.5, 0.2319], ["Ga", 0.6667, 0.8333, 0.2319], ["Ga", 0.5, 0.0, 0.2319], ["Ga", 0.6667, 0.3333, 0.2319], ["Ga", 0.8333, 0.6667, 0.2319], ["Ga", 0.8333, 0.1667, 0.2319], ["N", 0.1667, 0.6667, 0.2462], ["N", 0.3333, 1.0, 0.2462], ["N", 0.1667, 0.1667, 0.2462], ["N", 0.3333, 0.5, 0.2462], ["N", 0.5, 0.8333, 0.2462], ["N", 0.5, 0.3333, 0.2462], ["N", 0.6667, 0.6667, 0.2462], ["N", 0.8333, 1.0, 0.2462], ["N", 0.6667, 0.1667, 0.2462], ["N", 0.8333, 0.5, 0.2462], ["N", 0.0, 0.8333, 0.2462], ["N", 1.0, 0.3333, 0.2462], ["H", 0.3333, 1.0, 0.269], ["H", 0.1667, 0.1667, 0.269], ["H", 0.3333, 0.5, 0.269], ["H", 0.5, 0.8333, 0.269], ["H", 0.6667, 0.6667, 0.269], ["H", 0.6667, 0.1667, 0.269], ["H", 0.8333, 0.5, 0.269], ["H", 0.0, 0.8333, 0.269], ["H", 1.0, 0.3333, 0.269], ["O", 0.9407, 0.4405, 0.7202], ["O", 0.0858, 0.3163, 0.7655], ["Hf", 0.1858, 0.3566, 0.8067], ["Hf", 0.8289, 0.9996, 0.6896], ["O", 0.3353, 0.394, 0.838], ["Hf", 0.2236, 0.808, 0.8782], ["O", 0.1718, 0.3492, 0.9573], ["O", 0.8128, 0.5229, 0.8411], ["O", 0.1401, 0.733, 0.7233], ["O", 0.5299, 0.4252, 0.879], ["O", 0.973, 0.8207, 0.7723], ["O", 0.2124, 0.4935, 0.7143], ["O", 0.8228, 0.1975, 0.9573], ["O", 0.0065, 0.4912, 0.6648], ["Sm", 0.1791, 0.1338, 0.6946], ["O", 0.6349, 0.8192, 0.9598], ["O", 0.8503, 0.173, 0.6687], ["O", 0.8241, 0.1079, 0.7811], ["O", 0.1226, 0.0472, 0.7409], ["O", 0.3497, 0.1782, 0.9034], ["Sm", 0.7396, 0.3767, 0.751], ["Hf", 0.0004, 0.8359, 0.9374], ["O", 0.2413, 0.6666, 0.902], ["Hf", 0.7682, 0.7177, 0.7563], ["Hf", 0.3378, 0.2344, 0.8621], ["O", 0.9771, 0.356, 0.9057], ["O", 0.3829, 0.9475, 0.9067], ["O", 0.4436, 0.8175, 0.7243], ["Hf", 0.0448, 0.0101, 0.8336], ["O", 0.6595, 0.1574, 0.73], ["Hf", 0.4724, 0.1256, 0.9317], ["O", 0.7685, 0.2378, 0.8501], ["O", 0.0145, 0.9975, 0.957], ["O", 0.8058, 0.5118, 0.8993], ["O", 0.6613, 0.3604, 0.6675], ["Hf", 0.1752, 0.8976, 0.7536], ["Hf", 0.8317, 0.2592, 0.8074], ["O", 0.4738, 0.992, 0.6674], ["O", 0.5463, 0.9313, 0.8058], ["O", 0.1195, 0.6857, 0.8413], ["Sm", 0.4432, 0.8115, 0.9315], ["O", 0.9867, 0.992, 0.6689], ["Hf", 0.4617, 0.5639, 0.8709], ["Hf", 0.9478, 0.6466, 0.8061], ["O", 0.8031, 0.9396, 0.7339], ["O", 0.4958, 0.9961, 0.96], ["Hf", 0.9867, 0.1093, 0.7577], ["O", 0.6698, 0.8462, 0.6687], ["Hf", 0.4585, 0.0689, 0.8167], ["Sm", 0.3325, 0.3249, 0.9353], ["Sm", 0.9398, 0.2044, 0.8715], ["O", 0.2523, 0.0648, 0.8339], ["Hf", 0.6565, 0.52, 0.6934], ["Hf", 0.9819, 0.6248, 0.6928], ["Hf", 0.6553, 0.8335, 0.827], ["O", 0.9494, 0.7994, 0.8342], ["Sm", 0.6178, 0.9807, 0.757], ["O", 0.5308, 0.6903, 0.907], ["Hf", 0.8469, 0.683, 0.8728], ["O", 0.6409, 0.2108, 0.7914], ["O", 0.9994, 0.4944, 0.9561], ["O", 0.3049, 0.6392, 0.959], ["O", 0.1633, 0.3131, 0.6665], ["O", 0.6804, 0.7864, 0.7865], ["O", 0.0036, 0.1773, 0.7138], ["O", 0.8308, 0.6871, 0.9605], ["O", 0.6142, 0.6391, 0.7241], ["O", 0.1455, 0.8194, 0.9585], ["O", 0.5101, 0.2358, 0.8434], ["Hf", 0.0382, 0.3564, 0.692], ["O", 0.3404, 0.979, 0.7809], ["O", 0.6755, 0.6909, 0.8543], ["O", 0.8376, 0.6458, 0.6669], ["O", 0.0247, 0.3224, 0.8304], ["O", 0.5113, 0.4997, 0.9583], ["O", 0.3494, 0.1769, 0.6667], ["O", 0.4534, 0.7006, 0.8418], ["O", 0.9194, 0.445, 0.7867], ["O", 0.3735, 0.9154, 0.8468], ["O", 0.0911, 0.1329, 0.7983], ["O", 0.5705, 0.3624, 0.7227], ["O", 0.3529, 0.1651, 0.9606], ["Hf", 0.6852, 0.3582, 0.8688], ["Sm", 0.305, 0.7413, 0.8136], ["O", 0.5069, 0.5245, 0.6681], ["O", 0.8426, 0.9967, 0.8423], ["O", 0.6507, 0.2261, 0.9047], ["O", 0.1308, 0.7138, 0.7812], ["Hf", 0.1591, 0.4916, 0.9288], ["Hf", 0.3215, 0.8446, 0.6934], ["Hf", 0.6578, 0.6798, 0.9385], ["O", 0.3116, 0.003, 0.716], ["O", 0.3369, 0.6976, 0.6668], ["O", 0.8165, 0.7765, 0.9088], ["O", 0.6445, 0.3108, 0.958], ["Hf", 0.8188, 0.3451, 0.9349], ["O", 0.7623, 0.5657, 0.7807], ["O", 0.2642, 0.5484, 0.7911], ["O", 0.1106, 0.1505, 0.8663], ["Sm", 0.4344, 0.6326, 0.7009], ["Sm", 0.1174, 0.5335, 0.7545], ["Sm", 0.5246, 0.1759, 0.696], ["O", 0.1402, 0.7936, 0.6675], ["O", 0.286, 0.4394, 0.9002], ["O", 0.8336, 0.609, 0.7227], ["O", 0.0545, 0.8175, 0.8923]]}, "structure_after_r2scan": {"lattice_angstrom": [[9.567, 5.524, 0.0], [-9.567, 5.524, 0.0], [0.0, 0.0, 44.792]], "sites_fractional": [["Ga", 0.0037, 0.5016, 0.6243], ["Ga", 0.1659, 0.8327, 0.6268], ["Ga", 0.9975, 0.0009, 0.6277], ["Ga", 0.1696, 0.3339, 0.6259], ["Ga", 0.3336, 0.6701, 0.6269], ["Ga", 0.3405, 0.1686, 0.6263], ["Ga", 0.5015, 0.5021, 0.6264], ["Ga", 0.6668, 0.836, 0.628], ["Ga", 0.4977, 0.9971, 0.6259], ["Ga", 0.6703, 0.3412, 0.6263], ["Ga", 0.8362, 0.668, 0.6259], ["Ga", 0.8361, 0.1715, 0.6261], ["N", 0.1687, 0.6692, 0.6114], ["N", 0.332, 0.9981, 0.6118], ["N", 0.1682, 0.1649, 0.613], ["N", 0.335, 0.5031, 0.6127], ["N", 0.5019, 0.8335, 0.612], ["N", 0.5028, 0.3376, 0.6115], ["N", 0.6698, 0.6705, 0.6129], ["N", 0.8334, 0.0027, 0.6125], ["N", 0.6664, 0.169, 0.6134], ["N", 0.8376, 0.5028, 0.6111], ["N", 0.0012, 0.8369, 0.6128], ["N", 0.0031, 0.3345, 0.6114], ["Ga", 0.1675, 0.6674, 0.5682], ["Ga", 0.3328, 0.9995, 0.5685], ["Ga", 0.1668, 0.166, 0.569], ["Ga", 0.3338, 0.5008, 0.5688], ["Ga", 0.5005, 0.8332, 0.5686], ["Ga", 0.5003, 0.334, 0.5684], ["Ga", 0.6671, 0.6675, 0.569], ["Ga", 0.8333, 0.9999, 0.5688], ["Ga", 0.6665, 0.1671, 0.569], ["Ga", 0.8337, 0.5003, 0.568], ["Ga", 0.0005, 0.8341, 0.5689], ["Ga", 0.0004, 0.3332, 0.5681], ["N", 0.0, 0.5, 0.5541], ["N", 0.1667, 0.8333, 0.5541], ["N", 0.0, 0.0, 0.5541], ["N", 0.1667, 0.3333, 0.5541], ["N", 0.3333, 0.6667, 0.5541], ["N", 0.3333, 0.1667, 0.5541], ["N", 0.5, 0.5, 0.5541], ["N", 0.6667, 0.8333, 0.5541], ["N", 0.5, 0.0, 0.5541], ["N", 0.6667, 0.3333, 0.5541], ["N", 0.8333, 0.6667, 0.5541], ["N", 0.8333, 0.1667, 0.5541], ["Ga", 0.0, 0.5, 0.5104], ["Ga", 0.1667, 0.8333, 0.5104], ["Ga", 0.0, 0.0, 0.5104], ["Ga", 0.1667, 0.3333, 0.5104], ["Ga", 0.3333, 0.6667, 0.5104], ["Ga", 0.3333, 0.1667, 0.5104], ["Ga", 0.5, 0.5, 0.5104], ["Ga", 0.6667, 0.8333, 0.5104], ["Ga", 0.5, 0.0, 0.5104], ["Ga", 0.6667, 0.3333, 0.5104], ["Ga", 0.8333, 0.6667, 0.5104], ["Ga", 0.8333, 0.1667, 0.5104], ["N", 0.1667, 0.6667, 0.4961], ["N", 0.3333, 1.0, 0.4961], ["N", 0.1667, 0.1667, 0.4961], ["N", 0.3333, 0.5, 0.4961], ["N", 0.5, 0.8333, 0.4961], ["N", 0.5, 0.3333, 0.4961], ["N", 0.6667, 0.6667, 0.4961], ["N", 0.8333, 1.0, 0.4961], ["N", 0.6667, 0.1667, 0.4961], ["N", 0.8333, 0.5, 0.4961], ["N", 0.0, 0.8333, 0.4961], ["N", 1.0, 0.3333, 0.4961], ["Ga", 0.1667, 0.6667, 0.4524], ["Ga", 0.3333, 1.0, 0.4524], ["Ga", 0.1667, 0.1667, 0.4524], ["Ga", 0.3333, 0.5, 0.4524], ["Ga", 0.5, 0.8333, 0.4524], ["Ga", 0.5, 0.3333, 0.4524], ["Ga", 0.6667, 0.6667, 0.4524], ["Ga", 0.8333, 1.0, 0.4524], ["Ga", 0.6667, 0.1667, 0.4524], ["Ga", 0.8333, 0.5, 0.4524], ["Ga", 0.0, 0.8333, 0.4524], ["Ga", 1.0, 0.3333, 0.4524], ["N", 0.0, 0.5, 0.4382], ["N", 0.1667, 0.8333, 0.4382], ["N", 0.0, 0.0, 0.4382], ["N", 0.1667, 0.3333, 0.4382], ["N", 0.3333, 0.6667, 0.4382], ["N", 0.3333, 0.1667, 0.4382], ["N", 0.5, 0.5, 0.4382], ["N", 0.6667, 0.8333, 0.4382], ["N", 0.5, 0.0, 0.4382], ["N", 0.6667, 0.3333, 0.4382], ["N", 0.8333, 0.6667, 0.4382], ["N", 0.8333, 0.1667, 0.4382], ["Ga", 0.0, 0.5, 0.3945], ["Ga", 0.1667, 0.8333, 0.3945], ["Ga", 0.0, 0.0, 0.3945], ["Ga", 0.1667, 0.3333, 0.3945], ["Ga", 0.3333, 0.6667, 0.3945], ["Ga", 0.3333, 0.1667, 0.3945], ["Ga", 0.5, 0.5, 0.3945], ["Ga", 0.6667, 0.8333, 0.3945], ["Ga", 0.5, 0.0, 0.3945], ["Ga", 0.6667, 0.3333, 0.3945], ["Ga", 0.8333, 0.6667, 0.3945], ["Ga", 0.8333, 0.1667, 0.3945], ["N", 0.1667, 0.6667, 0.3802], ["N", 0.3333, 1.0, 0.3802], ["N", 0.1667, 0.1667, 0.3802], ["N", 0.3333, 0.5, 0.3802], ["N", 0.5, 0.8333, 0.3802], ["N", 0.5, 0.3333, 0.3802], ["N", 0.6667, 0.6667, 0.3802], ["N", 0.8333, 1.0, 0.3802], ["N", 0.6667, 0.1667, 0.3802], ["N", 0.8333, 0.5, 0.3802], ["N", 0.0, 0.8333, 0.3802], ["N", 1.0, 0.3333, 0.3802], ["H", 0.3333, 1.0, 0.3574], ["H", 0.1667, 0.1667, 0.3574], ["H", 0.3333, 0.5, 0.3574], ["H", 0.5, 0.8333, 0.3574], ["H", 0.6667, 0.6667, 0.3574], ["H", 0.6667, 0.1667, 0.3574], ["H", 0.8333, 0.5, 0.3574], ["H", 0.0, 0.8333, 0.3574], ["H", 1.0, 0.3333, 0.3574], ["Ga", 0.9998, 0.5031, 0.9984], ["Ga", 0.1658, 0.8336, 0.9998], ["Ga", 0.0008, 0.0036, 0.9981], ["Ga", 0.1615, 0.3368, 0.9992], ["Ga", 0.3279, 0.6631, 0.9999], ["Ga", 0.3329, 0.1646, 0.0024], ["Ga", 0.5007, 0.5012, 0.0019], ["Ga", 0.6644, 0.8377, 0.0012], ["Ga", 0.4985, 0.001, 0.0015], ["Ga", 0.6598, 0.3307, 0.9995], ["Ga", 0.8344, 0.6696, 0.0023], ["Ga", 0.8299, 0.1718, 0.9972], ["N", 0.1638, 0.6661, 0.0143], ["N", 0.3308, 0.9976, 0.0154], ["N", 0.1655, 0.1705, 0.0134], ["N", 0.332, 0.4994, 0.0143], ["N", 0.4949, 0.8314, 0.0144], ["N", 0.4992, 0.3348, 0.0155], ["N", 0.6663, 0.6703, 0.0149], ["N", 0.8337, 0.0057, 0.0126], ["N", 0.6647, 0.1678, 0.0146], ["N", 0.8306, 0.4987, 0.0133], ["N", 0.0004, 0.8377, 0.0149], ["N", 0.9968, 0.3358, 0.0137], ["Ga", 0.1659, 0.6664, 0.0577], ["Ga", 0.3328, 0.999, 0.0584], ["Ga", 0.166, 0.1673, 0.0574], ["Ga", 0.3327, 0.4997, 0.0579], ["Ga", 0.4988, 0.8327, 0.058], ["Ga", 0.5006, 0.3336, 0.0585], ["Ga", 0.6667, 0.6673, 0.0584], ["Ga", 0.8343, 0.0019, 0.057], ["Ga", 0.6672, 0.1671, 0.0577], ["Ga", 0.8332, 0.4992, 0.0574], ["Ga", 0.0008, 0.8348, 0.0579], ["Ga", 0.9993, 0.3336, 0.0572], ["N", 0.0, 0.5, 0.0723], ["N", 0.1667, 0.8333, 0.0723], ["N", 0.0, 0.0, 0.0723], ["N", 0.1667, 0.3333, 0.0723], ["N", 0.3333, 0.6667, 0.0723], ["N", 0.3333, 0.1667, 0.0723], ["N", 0.5, 0.5, 0.0723], ["N", 0.6667, 0.8333, 0.0723], ["N", 0.5, 0.0, 0.0723], ["N", 0.6667, 0.3333, 0.0723], ["N", 0.8333, 0.6667, 0.0723], ["N", 0.8333, 0.1667, 0.0723], ["Ga", 0.0, 0.5, 0.116], ["Ga", 0.1667, 0.8333, 0.116], ["Ga", 0.0, 0.0, 0.116], ["Ga", 0.1667, 0.3333, 0.116], ["Ga", 0.3333, 0.6667, 0.116], ["Ga", 0.3333, 0.1667, 0.116], ["Ga", 0.5, 0.5, 0.116], ["Ga", 0.6667, 0.8333, 0.116], ["Ga", 0.5, 0.0, 0.116], ["Ga", 0.6667, 0.3333, 0.116], ["Ga", 0.8333, 0.6667, 0.116], ["Ga", 0.8333, 0.1667, 0.116], ["N", 0.1667, 0.6667, 0.1303], ["N", 0.3333, 1.0, 0.1303], ["N", 0.1667, 0.1667, 0.1303], ["N", 0.3333, 0.5, 0.1303], ["N", 0.5, 0.8333, 0.1303], ["N", 0.5, 0.3333, 0.1303], ["N", 0.6667, 0.6667, 0.1303], ["N", 0.8333, 1.0, 0.1303], ["N", 0.6667, 0.1667, 0.1303], ["N", 0.8333, 0.5, 0.1303], ["N", 0.0, 0.8333, 0.1303], ["N", 1.0, 0.3333, 0.1303], ["Ga", 0.1667, 0.6667, 0.1739], ["Ga", 0.3333, 1.0, 0.1739], ["Ga", 0.1667, 0.1667, 0.1739], ["Ga", 0.3333, 0.5, 0.1739], ["Ga", 0.5, 0.8333, 0.1739], ["Ga", 0.5, 0.3333, 0.1739], ["Ga", 0.6667, 0.6667, 0.1739], ["Ga", 0.8333, 1.0, 0.1739], ["Ga", 0.6667, 0.1667, 0.1739], ["Ga", 0.8333, 0.5, 0.1739], ["Ga", 0.0, 0.8333, 0.1739], ["Ga", 1.0, 0.3333, 0.1739], ["N", 0.0, 0.5, 0.1882], ["N", 0.1667, 0.8333, 0.1882], ["N", 0.0, 0.0, 0.1882], ["N", 0.1667, 0.3333, 0.1882], ["N", 0.3333, 0.6667, 0.1882], ["N", 0.3333, 0.1667, 0.1882], ["N", 0.5, 0.5, 0.1882], ["N", 0.6667, 0.8333, 0.1882], ["N", 0.5, 0.0, 0.1882], ["N", 0.6667, 0.3333, 0.1882], ["N", 0.8333, 0.6667, 0.1882], ["N", 0.8333, 0.1667, 0.1882], ["Ga", 0.0, 0.5, 0.2319], ["Ga", 0.1667, 0.8333, 0.2319], ["Ga", 0.0, 0.0, 0.2319], ["Ga", 0.1667, 0.3333, 0.2319], ["Ga", 0.3333, 0.6667, 0.2319], ["Ga", 0.3333, 0.1667, 0.2319], ["Ga", 0.5, 0.5, 0.2319], ["Ga", 0.6667, 0.8333, 0.2319], ["Ga", 0.5, 0.0, 0.2319], ["Ga", 0.6667, 0.3333, 0.2319], ["Ga", 0.8333, 0.6667, 0.2319], ["Ga", 0.8333, 0.1667, 0.2319], ["N", 0.1667, 0.6667, 0.2462], ["N", 0.3333, 1.0, 0.2462], ["N", 0.1667, 0.1667, 0.2462], ["N", 0.3333, 0.5, 0.2462], ["N", 0.5, 0.8333, 0.2462], ["N", 0.5, 0.3333, 0.2462], ["N", 0.6667, 0.6667, 0.2462], ["N", 0.8333, 1.0, 0.2462], ["N", 0.6667, 0.1667, 0.2462], ["N", 0.8333, 0.5, 0.2462], ["N", 0.0, 0.8333, 0.2462], ["N", 1.0, 0.3333, 0.2462], ["H", 0.3333, 1.0, 0.269], ["H", 0.1667, 0.1667, 0.269], ["H", 0.3333, 0.5, 0.269], ["H", 0.5, 0.8333, 0.269], ["H", 0.6667, 0.6667, 0.269], ["H", 0.6667, 0.1667, 0.269], ["H", 0.8333, 0.5, 0.269], ["H", 0.0, 0.8333, 0.269], ["H", 1.0, 0.3333, 0.269], ["O", 0.9462, 0.4464, 0.7212], ["O", 0.0537, 0.2962, 0.7734], ["Hf", 0.1841, 0.3474, 0.8106], ["Hf", 0.8167, 0.0156, 0.6926], ["O", 0.3347, 0.381, 0.8407], ["Hf", 0.2337, 0.8376, 0.8765], ["O", 0.1623, 0.3565, 0.9577], ["O", 0.8177, 0.508, 0.8439], ["O", 0.1477, 0.7429, 0.7242], ["O", 0.5246, 0.4075, 0.8804], ["O", 0.9902, 0.8818, 0.7667], ["O", 0.2065, 0.4678, 0.7179], ["O", 0.823, 0.2051, 0.9574], ["O", 0.0149, 0.4993, 0.6658], ["Sm", 0.1877, 0.1515, 0.6933], ["O", 0.6415, 0.8234, 0.9599], ["O", 0.8574, 0.1886, 0.6679], ["O", 0.8349, 0.0661, 0.7853], ["O", 0.1798, 0.0935, 0.7419], ["O", 0.3441, 0.1771, 0.9056], ["Sm", 0.7607, 0.4019, 0.7537], ["Hf", 0.0022, 0.8368, 0.9378], ["O", 0.2384, 0.6827, 0.9019], ["Hf", 0.788, 0.7334, 0.7544], ["Hf", 0.3253, 0.2125, 0.864], ["O", 0.9748, 0.3661, 0.9053], ["O", 0.3844, 0.961, 0.907], ["O", 0.4331, 0.7934, 0.7265], ["Hf", 0.0358, 0.998, 0.8366], ["O", 0.6979, 0.1145, 0.7208], ["Hf", 0.4754, 0.1329, 0.9332], ["O", 0.7383, 0.2031, 0.8425], ["O", 0.0127, 0.999, 0.9569], ["O", 0.7941, 0.5028, 0.901], ["O", 0.6759, 0.3678, 0.667], ["Hf", 0.2051, 0.923, 0.7557], ["Hf", 0.8575, 0.2425, 0.8034], ["O", 0.4733, 0.9812, 0.6667], ["O", 0.5671, 0.9216, 0.8078], ["O", 0.1304, 0.693, 0.8422], ["Sm", 0.4477, 0.8168, 0.9295], ["O", 0.981, 0.0062, 0.6699], ["Hf", 0.4613, 0.5521, 0.871], ["Hf", 0.9606, 0.633, 0.8116], ["O", 0.8141, 0.9293, 0.734], ["O", 0.4971, 0.0013, 0.9605], ["Hf", 0.0014, 0.0892, 0.7591], ["O", 0.6745, 0.8591, 0.6691], ["Hf", 0.5186, 0.0776, 0.8182], ["Sm", 0.3285, 0.3316, 0.9367], ["Sm", 0.9177, 0.1861, 0.8745], ["O", 0.2152, 0.0078, 0.8508], ["Hf", 0.668, 0.5232, 0.6932], ["Hf", 0.994, 0.6367, 0.693], ["Hf", 0.6611, 0.8133, 0.8269], ["O", 0.9405, 0.7857, 0.8343], ["Sm", 0.6282, 0.956, 0.7568], ["O", 0.5318, 0.6796, 0.9075], ["Hf", 0.8471, 0.6755, 0.8749], ["O", 0.6692, 0.1947, 0.7838], ["O", 0.9975, 0.5035, 0.9563], ["O", 0.3061, 0.6443, 0.9588], ["O", 0.1679, 0.3276, 0.667], ["O", 0.6758, 0.7644, 0.7856], ["O", 0.0005, 0.1777, 0.717], ["O", 0.8338, 0.6876, 0.9611], ["O", 0.6239, 0.6386, 0.7238], ["O", 0.1475, 0.8246, 0.9594], ["O", 0.4969, 0.2216, 0.8421], ["Hf", 0.03, 0.3526, 0.6934], ["O", 0.3627, 0.9855, 0.7863], ["O", 0.6736, 0.6703, 0.8556], ["O", 0.847, 0.6534, 0.6671], ["O", 0.0208, 0.314, 0.8343], ["O", 0.5154, 0.5045, 0.9601], ["O", 0.361, 0.1721, 0.6667], ["O", 0.4607, 0.6912, 0.8422], ["O", 0.9333, 0.4463, 0.7903], ["O", 0.4026, 0.9258, 0.848], ["O", 0.116, 0.1313, 0.8024], ["O", 0.588, 0.3633, 0.7227], ["O", 0.3543, 0.1665, 0.9621], ["Hf", 0.6728, 0.3473, 0.8688], ["Sm", 0.3198, 0.7516, 0.8135], ["O", 0.5148, 0.5186, 0.6677], ["O", 0.8383, 0.9748, 0.846], ["O", 0.6562, 0.222, 0.9038], ["O", 0.1307, 0.7294, 0.7821], ["Hf", 0.1584, 0.505, 0.9272], ["Hf", 0.3289, 0.8417, 0.6948], ["Hf", 0.6604, 0.6807, 0.9392], ["O", 0.3481, 0.0039, 0.7209], ["O", 0.3335, 0.689, 0.6678], ["O", 0.8165, 0.7757, 0.9092], ["O", 0.6441, 0.3161, 0.9579], ["Hf", 0.8208, 0.3549, 0.9346], ["O", 0.8011, 0.5924, 0.7815], ["O", 0.2662, 0.5379, 0.7942], ["O", 0.1035, 0.1513, 0.8675], ["Sm", 0.4253, 0.6093, 0.702], ["Sm", 0.1276, 0.5377, 0.7566], ["Sm", 0.553, 0.1738, 0.6958], ["O", 0.1506, 0.8049, 0.6683], ["O", 0.2828, 0.4491, 0.9005], ["O", 0.8454, 0.6182, 0.7229], ["O", 0.0485, 0.8079, 0.8938]]}, "definitions": "The barrier for holes is the channel's valence edge less the insulator's, and that for electrons is the insulator's conduction edge less the channel's. By our own rule, the glass's valence edge passes over one filled level for every 20 anions, which in oxides usually puts it 0.2 to 0.7 eV under the highest, and with nitrogen can put it further. Its conduction edge passes over up to as many empty levels that are spread over fewer than ten atoms.", "run_times": ["r²SCAN and HSE06 on the channel's crystal in our DFT code (4 atoms): 11 s on 16 vCPUs (Intel Xeon).", "melt, quench and vibrations of the glass with PET-MAD, 6 runs (97 atoms): 1,700 to 1,896 s each on 4 vCPUs (AMD EPYC).", "r²SCAN relaxation of the glass in our DFT code, 6 runs (97 atoms): 146 to 876 s each on 16 vCPUs (AMD EPYC, Intel Xeon).", "levels of the glass in our DFT code, once with HSE06 and twice with dielectric-dependent PBE0, 6 runs (97 atoms): 410 to 712 s each on 16 vCPUs (AMD EPYC, Intel Xeon).", "melt and quench of the insulator on the channel with PET-MAD, 10 runs (274 atoms): 777 to 2,277 s each on 16 vCPUs (AMD EPYC, Intel Xeon).", "r²SCAN relaxation of the stack in our DFT code, 10 runs (364 atoms): 471 to 850 s each on 16 vCPUs (AMD EPYC, Intel Xeon)."]}